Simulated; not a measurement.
{"formula": "Na2YGaCl6", "space_group": "R3", "property": "band gap", "method": {"name": "HSE06, without phonons or spin–orbit coupling, but for the values that name the coupling", "program": "dft"}, "notes": ["HSE06's band edges were sought on its k-mesh, at points where the ground state's bands lie at or near their edges, and where its own levels pointed to a narrower gap. So a place that symmetry doesn't fix is usually taken from those bands, and is only rough.", "Coordinates of k are in the reciprocal axes of the conventional cell."], "values": {"band_gap_eV": 4.86, "gap_type": "indirect", "valence_top_at": "zone-boundary point k = (0, 0, 1.5)", "conduction_bottom_at": "near k = (0.57, −0.17, 0.21)", "least_direct_gap_eV": 4.97, "least_direct_gap_at": "near k = (0.5, −0.06, 0.4)", "band_gap_with_spin_orbit_eV": 4.83}, "structure": {"cell": {"a": 6.984, "c": 18.96}, "sites": [["Na", "3a", 0, 0, 0], ["Na", "3a", 0, 0, 0.4865], ["Y", "3a", 0, 0, 0.6825], ["Ga", "3a", 0, 0, 0.1988], ["Cl", "9b", 0.0026, 0.3503, 0.4198], ["Cl", "9b", 0.0299, 0.7231, 0.5926]], "relaxed_in": "r²SCAN+rVV10", "starting_structure": "a calculated one from the Alexandria database"}, "ground_state": {"method": "r²SCAN+rVV10", "program": "dft", "energy_above_hull_meV_per_atom": 65, "band_gap_eV": 4.16, "magnetic_order": "none"}, "notes_on_the_results": {"notes": ["The gap with spin–orbit coupling is HSE06's, less the 0.03 eV that the coupling takes from the gap in r²SCAN on this structure."], "on_the_method": {"known_error": "In our tests on ten ionic halides to which it gave 4 to 6 eV, HSE06 was 1.1 to 2.6 eV narrower than the measured band gap."}}, "run_times": {"this_property": ["HSE06 single point with band energies (10 atoms, 25 k-points, bands at 5 k-points): 31 s on 16 vCPUs (Intel Xeon).", "r²SCAN single point, 2 runs (10 atoms): 9 s (50 k-points) and 20 s (162 k-points) on 4 vCPUs (Intel Xeon).", "r²SCAN single point with band energies, 3 runs (10 atoms, 50 k-points): from 19 s (bands at 25 k-points) to 26 s (bands at 41 k-points) on 4 vCPUs (Intel Xeon), summing to 67 s.", "r²SCAN+SOC single point with band energies (10 atoms, 50 k-points, with a search for the band edges over many further k-points): 15 s on 16 vCPUs (AMD EPYC).", "Together these used 19 vCPU-minutes.", "Of these, the runs added for a study of the band edges with spin–orbit coupling (methods run: r²SCAN, r²SCAN+SOC) used 10 vCPU-minutes.", "A calculation may also rest on runs that weren't added for it."]}}